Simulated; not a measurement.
{"property": "hyperfine couplings of a paramagnetic defect, as ESR and ENDOR would see them", "host": "orthorhombic Si₂N₂O", "formula": "Si2N2O", "defect": "Bi on a site of Si", "symbol": "Bi_Si", "charge": -2, "spin_S": "1/2", "method": "Every coupling is calculated by DFT, and not measured, in the plane-wave PAW program VASP 6.6.1 (a patched build), with the tensors as in Szász, Hornos, Marsman and Gali (Phys. Rev. B 88, 075202). Each is under its method's name: the screened hybrid HSE06; DD-PBE0, an unscreened hybrid with a share of 1/ε∞ = 0.311 of exact exchange (with ε∞ from r²SCAN in our DFT code); the meta-GGA r²SCAN; or the GGA PBEsol. With less exact exchange a trapped carrier tends to spread further. The cell has 160 sites, on r²SCAN's lattice from our DFT code, with the Γ point alone, a cutoff of 400 eV and the PAW files Bi_d, N, O and Si_GW. The starting structure and the spin came from an earlier search over sites, shapes and spins, in r²SCAN and HSE06 in our DFT code. HSE06 relaxed it at that spin, aiming at forces under 0.05 eV/Å. Each method was then made self-consistent at that one structure and spin, from HSE06's orbitals. The contact term includes VASP's perturbative term for the core's polarisation at N and O, which VASP finds with a GGA's potential in every method. It leaves out the frozen core's polarisation at Bi and Si. No quadrupole coupling is given for Bi, as the field gradient there depends too much on the PAW file or on spin–orbit coupling. The calculation is scalar-relativistic, with no spin–orbit coupling, and so has no g shift and no orbital term. It has no vibrations either. Nuclear spins, moments and abundances are from EasySpin's table, after Stone (IAEA INDC(NDS)-0658 and 0650).", "lab_check": "For nuclei other than transition-metal guests' own, the method passed its check against 73 measured couplings of 45 centres: HSE06's median error in a coupling's size was 7%, with 65 within 30%. DD-PBE0's was 7%, r²SCAN's 10% and PBEsol's 19%. HSE06's median error in 16 measured quadrupole couplings' sizes was 8%, and 58 of 71 centres had the point group of their source's model. Signs weren't checked, and many of the measured values were read from abstracts or from others' tables. Another 8 measured centres have no finished calculation.", "known_error": "In tests in HSE06 on a few centres, the largest coupling of the atom with the most spin changed by up to 7% in a cell twice as large (5 centres, in SiC, AlN, Si₃N₄ and HfO₂), by up to 3% with a higher cutoff and finer grids (9 centres), and by under 1% when relaxed further (10). In the first two of those tests, weaker couplings changed by up to 11% and 6%. All of those were at the Γ point. For five more centres in smaller cells of InGaZnO₄, In₂O₃ and ZnO, three of them at a mean-value point, the higher cutoff and finer grids changed none by over 4%. In narrower gaps the spin reaches further, and the errors are larger: for Se⁺ in Si, in PBEsol, 512 sites on a mesh changed the nearest Si's coupling by about 20%, and a weaker one by over a factor of two. Each PAW file was tested on a few small radicals or free ions, against all-electron X2C in PySCF in the same functional, with the coupling's operator by our own code. Each isotope below has VASP's error in a for the worst test with s-like spin, and for the worst with pure p or d spin, whose a comes from polarisation alone, where there was such a test. Those errors are percentages of the all-electron HSE06 value, and a positive one lies on the side away from zero. With p or d spin, much of r²SCAN's and PBEsol's difference from HSE06 in a is this error in the core's treatment, so b and the atoms' spins compare the functionals more fairly. The field gradients weren't tested in that way. Quadrupole couplings of B, Zn, Ga, Ge and In may be somewhat off. Searching 47 defects again, with three times the random moves, found a state that was over 0.1 eV lower at 5 of their 154 stable charges (3%), all in oxides.", "definitions": "Couplings are for H = S·A·I, with the state's whole spin S, and include the sign of the isotope's magnetic moment. The isotropic part a is the contact term. The axial part b is half of the dipolar principal value of largest size, so an axial tensor has a + 2b along its axis and a − b across it. At g = 2, 28.0 MHz splits a line by 1 mT. Vzz is the electric field gradient's principal value of largest size, and η is |Vxx − Vyy|/|Vzz|. In the methods other than HSE06, b and Vzz are from the principal values whose axes lie nearest to HSE06's. An atom's spin is the net spin, in electrons, of all the space that is nearer to it than to any other atom, so a vacancy's is shared among its neighbours. The parts by angular momentum are those within its PAW sphere, which misses much of a diffuse orbital and can take in some of a neighbour's. Places are in Å from the defect's middle. They and the axes are in the Cartesian frame of the primitive cell below. A small v is a vacancy.", "notes": ["In the search this charge was never the lowest, at any Fermi level in the gap, so it would be seen only out of equilibrium, as after light or irradiation."], "structure_in_HSE06": {"in_words": "One Bi lies between the sites, with 1 O at 2.08 Å and 3 N at 2.24 to 2.67 Å. A 4-fold site of Si is empty, 1.80 Å from the Bi.", "atoms_as_element_x_y_z_spin": ["Bi 0.51 0.66 -0.33 0.55", "N -0.82 -2.28 1.07 0.00", "N -0.83 -0.69 -1.50 0.04", "N -1.74 0.68 1.07 0.12", "O 1.41 -0.60 1.06 0.03"]}, "spin_on_all_atoms_by_element": {"HSE06": {"Bi": 0.55, "N": 0.31, "O": 0.1, "Si": 0.05}, "DD-PBE0": {"Bi": 0.55, "N": 0.31, "O": 0.1, "Si": 0.04}, "r²SCAN": {"Bi": 0.54, "N": 0.32, "O": 0.1, "Si": 0.04}, "PBEsol": {"Bi": 0.51, "N": 0.32, "O": 0.11, "Si": 0.06}}, "isotopes": {"²⁰⁹Bi": {"I": "9/2", "γ/2π_MHz/T": 6.962, "Q_barn": -0.516, "natural_abundance_percent": 100.0, "tests_on_radicals": {"with s-like spin": {"all_electron_a_in_HSE06_MHz": 4787, "VASP's_error_percent": {"HSE06": 11, "r²SCAN": 16, "PBEsol": 15}}, "with pure p spin": {"all_electron_a_in_HSE06_MHz": -1416, "VASP's_error_percent": {"HSE06": 11, "r²SCAN": 11, "PBEsol": 9}}, "VASP's_error_in_b_in_HSE06_percent": 3}}, "¹⁴N": {"I": "1", "γ/2π_MHz/T": 3.078, "Q_barn": 0.02044, "natural_abundance_percent": 99.632, "tests_on_radicals": {"with s-like spin": {"all_electron_a_in_HSE06_MHz": 127, "VASP's_error_percent": {"HSE06": 2, "r²SCAN": 13, "PBEsol": 5}}, "with pure p spin": {"all_electron_a_in_HSE06_MHz": 26.2, "VASP's_error_percent": {"HSE06": 6, "r²SCAN": 67, "PBEsol": 22}}, "VASP's_error_in_b_in_HSE06_percent": 3}}, "¹⁷O": {"I": "5/2", "γ/2π_MHz/T": -5.774, "Q_barn": -0.0256, "natural_abundance_percent": 0.038, "tests_on_radicals": {"with s-like spin": {"all_electron_a_in_HSE06_MHz": -275, "VASP's_error_percent": {"HSE06": 3, "r²SCAN": 15, "PBEsol": 6}}, "with pure p spin": {"all_electron_a_in_HSE06_MHz": -58.8, "VASP's_error_percent": {"HSE06": 5, "r²SCAN": 69, "PBEsol": 19}}, "VASP's_error_in_b_in_HSE06_percent": 2}}, "²⁹Si": {"I": "1/2", "γ/2π_MHz/T": -8.465, "natural_abundance_percent": 4.6832, "tests_on_radicals": {"with s-like spin": {"all_electron_a_in_HSE06_MHz": -416, "VASP's_error_percent": {"HSE06": 1, "r²SCAN": -5, "PBEsol": 2}}, "with pure p spin": {"all_electron_a_in_HSE06_MHz": -145, "VASP's_error_percent": {"HSE06": 3, "r²SCAN": -15, "PBEsol": 8}}, "VASP's_error_in_b_in_HSE06_percent": -1}}}, "about_the_shells": "No symmetry was imposed on the runs. The approximate point group has those of the crystal's operations that keep the nearby atoms within 0.07 Å (0.2 Å in a flexible network, if its bonds match), and the main spins and their couplings within 15%, in HSE06 or on a mesh if one was run. Spins and tensors are averaged over it, since the supercell and its k-point often have less symmetry than the defect. Where they split like nuclei by more than that, the group found is too low. A shell is the nuclei of one element that lie about as far from the defect's middle and whose principal values match within about 5% of the largest, by symmetry or by chance. Its values are their mean, and its place, neighbours and axis are those of one of them. Only the defect's own atoms, those with the most spin and the most strongly coupled are given, and none that lies nearly as close to the defect's image in the next cell. The values are for one frozen structure, whose spin can be gathered on fewer atoms than ESR finds. A real centre that hops or tunnels between like distortions shows their average, and one on another of the host's sites may differ.", "approximate_point_group": "C1", "shells": [{"nucleus": "²⁰⁹Bi", "count": 1, "role": "the defect's own and the one with the most spin in HSE06", "place_Å": "0.51 0.66 -0.33", "neighbours": "1 O at 2.08 Å and 1 N at 2.24 Å", "spin_on_each_atom": {"HSE06": 0.546, "DD-PBE0": 0.551, "r²SCAN": 0.54, "PBEsol": 0.506}, "spin_in_its_sphere_in_HSE06": {"s": 0.001, "p": 0.382, "d": 0.008}, "isotropic_a_MHz": {"HSE06": -1491, "DD-PBE0": -1476, "r²SCAN": -1838, "PBEsol": -1099}, "axial_b_MHz": {"HSE06": 792, "DD-PBE0": 802, "r²SCAN": 794, "PBEsol": 726}, "principal_values_in_HSE06_MHz": [-2287, -2279, 92.4], "axis_of_b_in_HSE06": "-0.60 0.41 0.69"}, {"nucleus": "¹⁴N", "count": 1, "place_Å": "-1.74 0.68 1.07", "from_the_nearest_atom_with_the_most_spin_Å": 2.65, "neighbours": "2 Si at 1.64 Å", "spin_on_each_atom": {"HSE06": 0.12, "DD-PBE0": 0.12, "r²SCAN": 0.12, "PBEsol": 0.12}, "spin_in_its_sphere_in_HSE06": {"s": 0.012, "p": 0.073}, "isotropic_a_MHz": {"HSE06": 34.8, "DD-PBE0": 35.6, "r²SCAN": 37.5, "PBEsol": 31.4}, "core's_part_of_a_in_HSE06_MHz": -5.05, "axial_b_MHz": {"HSE06": 5.55, "DD-PBE0": 5.58, "r²SCAN": 5.68, "PBEsol": 5.34}, "principal_values_in_HSE06_MHz": [45.9, 29.3, 29.2], "axis_of_b_in_HSE06": "0.96 0.06 -0.27", "quadrupole_coupling_eQVzz/h_MHz": {"HSE06": -1.1, "DD-PBE0": -1.11, "r²SCAN": -1.09, "PBEsol": -1.07}, "η_in_HSE06": 0.94}, {"nucleus": "¹⁴N", "count": 1, "place_Å": "3.14 -0.87 -1.26", "from_the_nearest_atom_with_the_most_spin_Å": 3.18, "neighbours": "3 Si at 1.72 to 1.74 Å", "spin_on_each_atom": {"HSE06": 0.068, "DD-PBE0": 0.068, "r²SCAN": 0.069, "PBEsol": 0.068}, "spin_in_its_sphere_in_HSE06": {"s": 0.005, "p": 0.024}, "isotropic_a_MHz": {"HSE06": 14.3, "DD-PBE0": 14.2, "r²SCAN": 16.1, "PBEsol": 14.9}, "core's_part_of_a_in_HSE06_MHz": -1.75, "axial_b_MHz": {"HSE06": 2.08, "DD-PBE0": 2.1, "r²SCAN": 2.27, "PBEsol": 2.0}, "principal_values_in_HSE06_MHz": [18.4, 12.2, 12.2], "axis_of_b_in_HSE06": "0.85 -0.52 -0.02", "quadrupole_coupling_eQVzz/h_MHz": {"HSE06": -2.32, "DD-PBE0": -2.35, "r²SCAN": -2.24, "PBEsol": -2.16}, "η_in_HSE06": 0.1}, {"nucleus": "¹⁴N", "count": 1, "place_Å": "-0.83 -0.69 -1.50", "from_the_nearest_atom_with_the_most_spin_Å": 2.24, "neighbours": "2 Si at 1.67 to 1.68 Å and 1 Bi at 2.24 Å", "spin_on_each_atom": {"HSE06": 0.04, "DD-PBE0": 0.041, "r²SCAN": 0.043, "PBEsol": 0.042}, "spin_in_its_sphere_in_HSE06": {"s": 0.003, "p": 0.014}, "isotropic_a_MHz": {"HSE06": 8.35, "DD-PBE0": 8.41, "r²SCAN": 11.7, "PBEsol": 8.98}, "core's_part_of_a_in_HSE06_MHz": -1.03, "axial_b_MHz": {"HSE06": 1.69, "DD-PBE0": 1.72, "r²SCAN": 1.88, "PBEsol": 1.61}, "principal_values_in_HSE06_MHz": [11.7, 7.0, 6.33], "axis_of_b_in_HSE06": "0.86 0.37 -0.34", "quadrupole_coupling_eQVzz/h_MHz": {"HSE06": -2.29, "DD-PBE0": -2.31, "r²SCAN": -2.24, "PBEsol": -2.13}, "η_in_HSE06": 0.39}, {"nucleus": "¹⁷O", "count": 1, "place_Å": "1.41 -0.60 1.06", "from_the_nearest_atom_with_the_most_spin_Å": 2.08, "neighbours": "1 Si at 1.60 Å and 1 Bi at 2.08 Å", "spin_on_each_atom": {"HSE06": 0.034, "DD-PBE0": 0.034, "r²SCAN": 0.034, "PBEsol": 0.036}, "spin_in_its_sphere_in_HSE06": {"p": 0.015}, "isotropic_a_MHz": {"HSE06": 0.3, "DD-PBE0": 0.19, "r²SCAN": -3.08, "PBEsol": 0.22}, "core's_part_of_a_in_HSE06_MHz": 2.93, "axial_b_MHz": {"HSE06": -5.85, "DD-PBE0": -5.85, "r²SCAN": -5.98, "PBEsol": -5.61}, "principal_values_in_HSE06_MHz": [-11.4, 7.37, 4.91], "axis_of_b_in_HSE06": "-0.39 0.25 0.88", "quadrupole_coupling_eQVzz/h_MHz": {"HSE06": 4.0, "DD-PBE0": 4.03, "r²SCAN": 3.85, "PBEsol": 3.74}, "η_in_HSE06": 0.36}, {"nucleus": "¹⁷O", "count": 1, "place_Å": "-3.39 0.11 3.16", "from_the_nearest_atom_with_the_most_spin_Å": 5.27, "neighbours": "2 Si at 1.61 to 1.66 Å", "spin_on_each_atom": {"HSE06": 0.008, "DD-PBE0": 0.007, "r²SCAN": 0.008, "PBEsol": 0.009}, "spin_in_its_sphere_in_HSE06": {"s": 0.001, "p": 0.005}, "isotropic_a_MHz": {"HSE06": -4.84, "DD-PBE0": -4.69, "r²SCAN": -5.75, "PBEsol": -5.56}, "core's_part_of_a_in_HSE06_MHz": 0.77, "axial_b_MHz": {"HSE06": -1.1, "DD-PBE0": -1.08, "r²SCAN": -1.21, "PBEsol": -1.21}, "principal_values_in_HSE06_MHz": [-7.04, -3.79, -3.69], "axis_of_b_in_HSE06": "-0.41 -0.32 0.85", "quadrupole_coupling_eQVzz/h_MHz": {"HSE06": -4.9, "DD-PBE0": -4.93, "r²SCAN": -4.65, "PBEsol": -4.61}, "η_in_HSE06": 0.18}, {"nucleus": "¹⁷O", "count": 1, "place_Å": "1.02 2.94 -1.91", "from_the_nearest_atom_with_the_most_spin_Å": 2.82, "neighbours": "2 Si at 1.64 Å", "spin_on_each_atom": {"HSE06": 0.025, "DD-PBE0": 0.025, "r²SCAN": 0.025, "PBEsol": 0.028}, "spin_in_its_sphere_in_HSE06": {"p": 0.005}, "isotropic_a_MHz": {"HSE06": -4.13, "DD-PBE0": -3.92, "r²SCAN": -5.25, "PBEsol": -5.17}, "core's_part_of_a_in_HSE06_MHz": 0.89, "axial_b_MHz": {"HSE06": -1.36, "DD-PBE0": -1.38, "r²SCAN": -1.54, "PBEsol": -1.35}, "principal_values_in_HSE06_MHz": [-6.85, -2.85, -2.69], "axis_of_b_in_HSE06": "0.01 0.90 0.44", "quadrupole_coupling_eQVzz/h_MHz": {"HSE06": -5.68, "DD-PBE0": -5.71, "r²SCAN": -5.48, "PBEsol": -5.32}, "η_in_HSE06": 0.12}, {"nucleus": "²⁹Si", "count": 1, "place_Å": "-1.96 2.13 0.34", "from_the_nearest_atom_with_the_most_spin_Å": 2.95, "neighbours": "1 O at 1.63 Å and 3 N at 1.64 to 1.79 Å", "spin_on_each_atom": {"HSE06": 0.008, "DD-PBE0": 0.007, "r²SCAN": 0.006, "PBEsol": 0.01}, "spin_in_its_sphere_in_HSE06": {"s": -0.001, "p": -0.003}, "isotropic_a_MHz": {"HSE06": 3.85, "DD-PBE0": 3.94, "r²SCAN": 4.83, "PBEsol": 3.49}, "axial_b_MHz": {"HSE06": 0.21, "DD-PBE0": 0.22, "r²SCAN": 0.17, "PBEsol": 0.25}, "principal_values_in_HSE06_MHz": [4.28, 3.77, 3.51], "axis_of_b_in_HSE06": "0.84 0.51 0.20"}], "agreement_between_methods": {"about": "Each is against HSE06. The overlap is 1 − Σ|s − s′|/Σ(|s| + |s′|) over all atoms, and is 1 where their spins are the same. The counts and the mean are over the shells above that have a principal value of 5 MHz or more in HSE06, and the mean is of the changes' sizes, in the principal value whose axis lies nearest to that of HSE06's largest.", "DD-PBE0": {"overlap_of_the_atoms'_spins": 0.99, "shells_with_the_same_sign_of_a": "7 of 7", "same_strongest_shell": true, "mean_change_in_the_largest_principal_value_percent": 1}, "r²SCAN": {"overlap_of_the_atoms'_spins": 0.99, "shells_with_the_same_sign_of_a": "6 of 7", "same_strongest_shell": true, "mean_change_in_the_largest_principal_value_percent": 19}, "PBEsol": {"overlap_of_the_atoms'_spins": 0.96, "shells_with_the_same_sign_of_a": "7 of 7", "same_strongest_shell": true, "mean_change_in_the_largest_principal_value_percent": 10}}, "host_crystal": {"space_group": "Cmc2_1", "primitive_cell_Å": ["0.0000 0.0000 4.8559", "4.4423 2.7505 0.0000", "-4.4423 2.7505 0.0000"], "supercell_matrix": [[-2, 2, 1], [-2, -2, -1], [0, -2, 1]], "nearest_image_Å": 13.5}, "run_times": ["a rough start in PBEsol or PBEsol+U, an HSE06 relaxation, and the couplings in HSE06 and then in the three other methods, in VASP (160 atoms): 5,467 s on 16 vCPUs (AMD EPYC)."]}